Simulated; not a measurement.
{"formula": "ZrAuAl2", "space_group": "P4/mmm", "property": "relaxed structure and formation energy", "method": {"name": "r²SCAN", "program": "our DFT code", "known_error": "On alloys and other crystals with few anions or none in our tests, it missed measured formation enthalpies by 0.05 eV per atom and volumes by 1.5% on average. Its competing phases and elements may have used any of our builds. Put on one zero, their energies agreed within 0.13 meV per atom in nine of ten, but about one magnetic run in fifty ended in another state."}, "notes": ["A learned potential took the relaxation's first steps, and DFT finished it. No distortion of lower symmetry was looked for, except any that an order of spins or orbitals brings, so the crystal may be unstable against one.", "The values with spin–orbit coupling rest on a further run, with no atom moved. All the others leave it out. In our tests on six compounds, our DFT code and VASP differed by 0.01 eV per atom on average in the coupling's effect on the formation energy.", "The hull is built from a list of measured and predicted phases of these elements, in the same method. Most of those were relaxed by a learned potential and then loosely by DFT, which in a few left the potential's cell as it was.", "In our tests the cohesive energies of 22 transition metals missed by 0.4 eV per atom on average, and a compound carries its elements' errors in proportion.", "The states at the Fermi level are averaged over about 0.1 eV.", "The formation energy is relative to ω-Zr (lower in r²SCAN than its usual form), fcc Au and fcc Al.", "Our list of phases has no other structure of this formula, so none was compared."], "structure": {"cell": {"a": 4.182, "c": 3.976}, "sites": [["Zr", "1a", 0, 0, 0], ["Au", "1c", 0.5, 0.5, 0], ["Al", "2e", 0, 0.5, 0.5]], "relaxed_in": "r²SCAN", "before_relaxation": {"source": "a calculated one from the Alexandria database", "space_group": "P4/mmm", "cell": {"a": 4.223, "c": 3.972}, "sites": [["Zr", "1a", 0, 0, 0], ["Au", "1c", 0.5, 0.5, 0], ["Al", "2e", 0, 0.5, 0.5]]}}, "values": {"formation_energy_eV_per_atom": -0.601, "energy_above_hull_meV_per_atom": 33, "cohesive_energy_eV_per_atom": 4.68, "band_gap_eV": 0.0, "states_at_fermi_level_per_eV_per_atom": 0.39, "unenhanced_sommerfeld_coefficient_mJ_per_K2_per_mol_of_atoms": 0.92, "density_g_per_cm3": 8.17, "volume_Å3_per_atom": 17.38, "magnetic_order": "none", "formation_energy_with_spin_orbit_eV_per_atom": -0.621, "band_gap_with_spin_orbit_eV": 0.0, "states_at_fermi_level_with_spin_orbit_per_eV_per_atom": 0.38, "dimensions_of_bonding": 3, "is_polar": false, "nearest_neighbours_Å": {"Au–Al": 2.89, "Zr–Al": 2.89}, "neighbours": {"Zr": "8 Al at 2.89 Å and 4 Au at 2.96 Å [cuboctahedron]", "Au": "8 Al at 2.89 Å and 4 Zr at 2.96 Å [cuboctahedron]", "Al": "4 Zr at 2.89 Å, 4 Au at 2.89 Å and 4 Al at 2.96 Å [cuboctahedron]"}, "shortest_distances_of_other_pairs_Å": {"Zr–Zr": 3.98, "Au–Au": 3.98}, "lowest_mixture_of_other_formulas": [{"formula": "Zr2AuAl3", "space_group": "R-3m", "share_of_atoms": 0.5, "formation_energy_eV_per_atom": -0.683, "structure_is_by_analogy": true}, {"formula": "AuAl2", "space_group": "Fm-3m", "share_of_atoms": 0.25, "formation_energy_eV_per_atom": -0.483, "structure_is_from": "the Materials Project"}, {"formula": "ZrAuAl", "space_group": "Pnma", "share_of_atoms": 0.25, "formation_energy_eV_per_atom": -0.689, "structure_is_from": "Alexandria"}], "energy_above_that_mixture_meV_per_atom": 33}, "notes_on_the_results": {"notes": ["The relaxed crystal is itself among the listed phases, one from Alexandria.", "No lower state came from starting with parallel or opposed spins."]}, "run_times": {"relaxation_and_ground_state": ["The learned potential PET-MAD, first guess at the structure, which DFT may not use (4 atoms): 12 s on 4 vCPUs (AMD EPYC).", "Our DFT code, r²SCAN single point, 9 runs: from 5 s (4 atoms, 432 k-points, light settings) to 10 s (8 atoms, 216 k-points, spin-polarised, light settings) on 4 vCPUs, summing to 64 s.", "Our DFT code, r²SCAN relaxation, 2 runs (4 atoms): 10 s (588 k-points, 5 steps) and 16 s (2,904 k-points, 6 steps) on 4 vCPUs.", "Our DFT code, r²SCAN single point with band energies (4 atoms, 640 k-points, bands at 283 k-points): 6 s on 4 vCPUs (AMD EPYC 9R45).", "Our DFT code, r²SCAN single point with density of states (4 atoms, 2,000 k-points): 13 s on 4 vCPUs (Intel Xeon 6975P-C).", "Our DFT code, r²SCAN+SOC single point with density of states (4 atoms, 2,000 k-points): 32 s on 4 vCPUs (Intel Xeon 6975P-C).", "Together these used 10 vCPU-minutes."]}}